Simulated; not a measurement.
{"formula": "InNbO4", "space_group": "P2/c", "property": "the elastic constants, and the bulk, shear and Young's moduli", "method": {"name": "small strains, starting from the crystal as relaxed in PBEsol", "program": "our DFT code", "run_in": "PBEsol", "as_run": ["Our DFT code strained the relaxed crystal, in PBEsol."], "in_general": "The cell is strained slightly along each independent direction, its atoms are relaxed, and the elastic constants are read from the stresses, in the ground state's own method and magnetic order. The moduli are Hill's means for a dense polycrystal at 0 K. They say how a perfect crystal gives at first, and nothing of when it yields or breaks. Our DFT code, VASP or ABINIT gives the forces and stresses, and our own scripts fit the constants to them. Outside our DFT code they also relax the atoms, and they correct VASP's stress for its cutoff."}, "notes": ["Our DFT code strained the relaxed crystal, in PBEsol."], "structure": {"cell": {"a": 4.85, "b": 5.796, "c": 5.143, "beta": 91}, "sites": [["In", "2e", 0, 0.1806, 0.25], ["Nb", "2f", 0.5, 0.6766, 0.25], ["O", "4g", 0.2404, 0.1193, 0.5991], ["O", "4g", 0.2856, 0.3981, 0.0624]], "relaxed_in": "PBEsol", "starting_structure": "a measured one from the Crystallography Open Database"}, "values": {"bulk_modulus_in_GPa": 174, "shear_modulus_in_GPa": 64, "Young's_modulus_in_GPa": 171}, "notes_on_the_results": {"notes": ["Elastic constants in GPa (atoms relaxed under strains of about 1%, x along a and y in the plane of a and b): C₁₁ = 253, C₁₂ = 147, C₁₃ = 146, C₂₂ = 238, C₂₃ = 109, C₃₃ = 277, C₄₄ = 66.3, C₅₅ = 86.5, C₆₆ = 58.2, C₁₅ = 1.3, C₂₅ = −7.8, C₃₅ = 19.8, C₄₆ = −13.4.", "A polycrystal, by Hill's mean: bulk modulus 174 GPa, shear modulus 64.1 GPa, Young's modulus 171 GPa, Poisson's ratio 0.34."]}, "run_times": {"this_calculation": ["Our DFT code, PBEsol relaxation in a fixed cell for the elastic constants, 5 runs (12 atoms, 128 k-points): from 7 s (2 steps) to 15 s (6 steps) on 4 vCPUs (AMD EPYC), summing to 60 s.", "Our DFT code, PBEsol relaxation in a fixed cell for the elastic constants, 4 runs (12 atoms, 128 k-points): from 10 s (6 steps) to 12 s (5 steps) on 16 vCPUs, summing to 43 s.", "Together these used 15 vCPU-minutes."]}}